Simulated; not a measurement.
{"material": "Ni(001) on ZrO₂(101) (tetragonal zirconia structure)", "family": "metal films on oxides and halides", "design": {"metal": "Ni(001)", "substrate": "t-ZrO2(101)"}, "interface": "Ni(001) on ZrO₂(101) (tetragonal zirconia structure)", "metal_structure": "fcc", "model": "A clean film on a clean face, at 0 K. It is strained to a common cell with at least six of its atoms to a layer, and never to a smaller one or a multiple of that, even where the two lattices match, so it usually meets the face at many different sites. The work of adhesion is the work to part them, or twice the metal's surface energy if that is less. The contact angle follows from it by the Young–Dupré equation.", "method": "r²SCAN+rVV10 with PAW at 450 eV, in the DFT code. The learned potential PET-MAD searched for the face's reconstruction and the film's placing, and DFT relaxed the lowest that it found, with the ceramic's lower half held and the film's outer layers rigid. There is no dipole correction. Each material's crystal and surface energy, and an insulator's band edges, were calculated once beforehand, and aren't among this design's timed runs.", "check_against_measurements": {"summary": "The work of adhesion was compared with published wetting, mostly read at second hand (Harding 1970, Ogino 1973, Li 1992, Gladkikh 2015, and others). Nearly all is of liquid drops, whose works were divided by 0.78, the median ratio of the liquids' measured tensions to the calculated surface energies. On 46 pairs, changes were 0.73 J/m² off, against 0.84 for predicting none, but changes of substrate alone were no better than predicting none, and Fe, Co and Ni on silica came out about 1 J/m² too low. So the least change is supported only for a change of metal. A single contact angle, fitted to all pairs, does better, at 0.60. Pairs that reacted in the laboratory were left out, though some are allowed here, such as Ti on MgO. The angle was not scored, and the height and the barrier are unchecked. Three pairs that were found later, on Y₂O₃ and BaTiO₃, were missed by 0.4 to 0.6 J/m², and leave those figures nearly as they are. Only 16 of the listed crystals were compared, so the rest are unchecked, as are films of Sb, Bi and compounds.", "properties": {"work of adhesion": {"bar": "missed, with an error in a change of 0.73 J/m² where at most 0.45 was allowed, and 73% of signs right where 80% were needed", "least_change_taken_as_resolved": "0.8 J/m²"}}, "failed": {"a work of adhesion's change between two substrates": "an error in a change of 0.68 J/m², against a bar of 0.45 and 0.60 for predicting no change"}}, "warnings": ["The pair was screened for reactions by a potential with no spin, which can miss this metal's."], "work_of_adhesion_J_per_m2": 1.68, "work_to_part_J_per_m2": 1.68, "work_to_part_before_sides_relax_J_per_m2": 2.06, "work_to_part_by_PET_MAD_J_per_m2": 1.35, "given_back_as_sides_relax_J_per_m2": {"film": 0.15, "ceramic": 0.23}, "contact_angle_degrees": 115, "metal_surface_energy_J_per_m2": 2.91, "ceramic_surface_energy_mean_of_both_faces_J_per_m2": 1.48, "first_layer_above_highest_ceramic_atom_angstrom": 1.56, "first_layer_to_nearest_ceramic_atom": {"Ni–O": {"least_angstrom": 1.92, "mean_angstrom": 2.24, "film_atoms": 15, "film_atoms_near_the_least": 10, "near_means_within_angstrom": 0.35}, "Ni–Zr": {"least_angstrom": 2.61, "mean_angstrom": 2.95, "film_atoms": 15, "film_atoms_near_the_least": 8, "near_means_within_angstrom": 0.35}}, "in_the_top_angstrom_of_a_cell_of_the_bare_face": "2 O and 2 Zr", "area_angstrom2": 90.9, "film_principal_strains": [0.0211, -0.0126], "angle_as_laid_between_film_shortest_in_plane_bond_and_face_shortest_repeat_degrees": 30.4, "k_mesh": [4, 2, 1], "electron_barrier_with_HSE06_edges_eV": 1.81, "ceramic_HSE06_gap_on_its_mesh_eV": 5.71, "barrier_range_over_the_middle_atoms_eV": 0.58, "barrier_definition": "The bulk's HSE06 conduction edge, lined up on the electrostatic potential at the slab's middle atoms, less the slab's r²SCAN+rVV10 Fermi level. The range is the span of those atoms' line-ups. That span is between single sites of a thin, relaxed slab, and isn't the mean's error. In 173 test designs the innermost atoms alone moved the mean by at most about 0.25 eV.", "bulk_HSE06_and_r2SCAN_edges_seconds_on_16_CPUs": 43, "structure_relaxed_by_PET_MAD": {"cell_angstrom": [[-6.321, 3.593, 0.0], [-6.321, -10.78, 0.0], [0.0, 0.0, 25.533]], "elements": ["O", "O", "O", "O", "O", "O", "O", "O", "Zr", "Zr", "Zr", "Zr", "Zr", "Zr", "Zr", "Zr", "O", "O", "O", "O", "O", "O", "O", "O", "O", "O", "O", "O", "O", "O", "O", "O", "Zr", "Zr", "Zr", "Zr", "Zr", "Zr", "Zr", "Zr", "O", "O", "O", "O", "O", "O", "O", "O", "O", "O", "O", "O", "O", "O", "O", "O", "Zr", "Zr", "Zr", "Zr", "Zr", "Zr", "Zr", "Zr", "O", "O", "O", "O", "O", "O", "O", "O", "Ni", "Ni", "Ni", "Ni", "Ni", "Ni", "Ni", "Ni", "Ni", "Ni", "Ni", "Ni", "Ni", "Ni", "Ni", "Ni", "Ni", "Ni", "Ni", "Ni", "Ni", "Ni", "Ni", "Ni", "Ni", "Ni", "Ni", "Ni", "Ni", "Ni", "Ni", "Ni", "Ni", "Ni", "Ni", "Ni", "Ni", "Ni", "Ni", "Ni", "Ni", "Ni", "Ni", "Ni", "Ni", "Ni", "Ni", "Ni", "Ni", "Ni", "Ni", "Ni", "Ni", "Ni", "Ni", "Ni", "Ni", "Ni", "Ni", "Ni"], "positions_angstrom": [[-7.342, -5.202, 5.5], [-7.342, -1.609, 5.5], [-7.342, -8.796, 5.5], [-1.021, -1.609, 5.5], [-10.836, -7.143, 5.751], [-4.515, -7.143, 5.751], [-4.515, 0.044, 5.751], [-4.515, -3.549, 5.751], [-5.489, -8.908, 6.36], [-5.489, -5.314, 6.36], [-5.489, 1.873, 6.36], [-5.489, -1.721, 6.36], [-8.568, -7.261, 6.455], [-8.568, -3.668, 6.455], [-2.247, -0.074, 6.455], [-2.247, -3.668, 6.455], [-9.403, -5.397, 7.049], [-9.403, -1.803, 7.049], [-9.403, -8.99, 7.049], [-3.082, -1.803, 7.049], [-6.687, -7.078, 7.276], [-6.687, -3.484, 7.276], [-0.366, 0.109, 7.276], [-6.687, 0.109, 7.276], [-5.256, -8.886, 8.438], [-5.256, -5.293, 8.438], [-5.256, 1.894, 8.438], [-5.256, -1.7, 8.438], [-8.82, -7.187, 8.737], [-8.82, -3.594, 8.737], [-2.499, -0.0, 8.737], [-2.499, -3.594, 8.737], [-9.674, -5.39, 9.327], [-3.353, -5.39, 9.327], [-3.353, 1.797, 9.327], [-3.353, -1.797, 9.327], [-6.514, -7.187, 9.327], [-6.514, -3.594, 9.327], [-0.192, -0.0, 9.327], [-6.514, -0.0, 9.327], [-7.411, -5.376, 9.921], [-7.362, -1.798, 9.968], [-7.381, -8.933, 9.988], [-7.383, 1.792, 9.943], [-10.945, -7.09, 10.224], [-4.623, -7.134, 10.21], [-4.626, 0.06, 10.155], [-4.61, -3.534, 10.243], [-9.545, -5.313, 11.494], [-3.146, -5.422, 11.441], [-9.568, -9.013, 11.388], [-3.18, -1.635, 11.41], [-6.686, -7.076, 11.759], [-6.779, -3.623, 11.787], [-0.52, 0.015, 11.631], [-6.688, 0.003, 11.663], [-7.675, -5.38, 12.433], [-7.565, -1.758, 12.331], [-7.638, -8.941, 12.273], [-1.259, -1.813, 12.277], [-10.811, -7.144, 12.287], [-4.475, -7.157, 12.277], [-4.439, 0.044, 12.208], [-4.408, -3.543, 12.295], [-5.477, -8.989, 12.923], [-5.113, -5.318, 13.096], [-5.396, 1.842, 12.852], [-5.319, -1.761, 12.876], [-8.893, -7.268, 13.083], [-8.965, -3.63, 13.383], [-2.594, 0.176, 13.321], [-2.487, -3.464, 13.076], [-12.093, -8.993, 14.722], [-10.771, -6.861, 15.051], [-9.56, -4.663, 14.888], [-8.29, -2.484, 14.802], [-13.368, -11.158, 14.915], [-9.953, -10.154, 14.883], [-8.614, -7.919, 14.824], [-7.422, -5.799, 15.011], [-6.246, -3.697, 14.954], [-11.33, -12.366, 14.756], [-14.162, -7.744, 14.754], [-12.728, -5.574, 14.69], [-11.692, -3.434, 15.012], [-10.53, -1.328, 14.835], [-15.437, -9.961, 14.812], [-13.746, -9.412, 16.535], [-12.524, -7.303, 16.538], [-11.221, -5.123, 16.611], [-9.976, -2.954, 16.605], [-8.75, -0.841, 16.554], [-11.648, -10.649, 16.536], [-10.383, -8.536, 16.588], [-9.117, -6.317, 16.626], [-7.89, -4.143, 16.631], [-6.618, -2.011, 16.59], [-9.555, -11.876, 16.532], [-8.234, -9.649, 16.527], [-7.029, -7.572, 16.599], [-5.763, -5.347, 16.646], [-4.492, -3.194, 16.565], [-12.08, -8.963, 18.3], [-10.816, -6.807, 18.3], [-9.551, -4.651, 18.3], [-8.287, -2.495, 18.3], [-13.344, -11.119, 18.3], [-9.973, -10.161, 18.3], [-8.708, -8.005, 18.3], [-7.444, -5.848, 18.3], [-6.18, -3.692, 18.3], [-11.237, -12.317, 18.3], [-14.187, -7.765, 18.3], [-12.923, -5.609, 18.3], [-11.658, -3.453, 18.3], [-10.394, -1.297, 18.3], [-15.451, -9.921, 18.3], [-13.766, -9.442, 20.033], [-12.501, -7.286, 20.033], [-11.237, -5.13, 20.033], [-9.973, -2.974, 20.033], [-8.709, -0.818, 20.033], [-11.658, -10.64, 20.033], [-10.394, -8.484, 20.033], [-9.13, -6.328, 20.033], [-7.866, -4.172, 20.033], [-6.602, -2.015, 20.033], [-9.551, -11.838, 20.033], [-8.287, -9.682, 20.033], [-7.023, -7.526, 20.033], [-5.759, -5.369, 20.033], [-4.494, -3.213, 20.033]]}, "structure_relaxed_by_DFT": {"cell_angstrom": [[-6.321, 3.593, 0.0], [-6.321, -10.78, 0.0], [0.0, 0.0, 25.533]], "elements": ["O", "O", "O", "O", "O", "O", "O", "O", "Zr", "Zr", "Zr", "Zr", "Zr", "Zr", "Zr", "Zr", "O", "O", "O", "O", "O", "O", "O", "O", "O", "O", "O", "O", "O", "O", "O", "O", "Zr", "Zr", "Zr", "Zr", "Zr", "Zr", "Zr", "Zr", "O", "O", "O", "O", "O", "O", "O", "O", "O", "O", "O", "O", "O", "O", "O", "O", "Zr", "Zr", "Zr", "Zr", "Zr", "Zr", "Zr", "Zr", "O", "O", "O", "O", "O", "O", "O", "O", "Ni", "Ni", "Ni", "Ni", "Ni", "Ni", "Ni", "Ni", "Ni", "Ni", "Ni", "Ni", "Ni", "Ni", "Ni", "Ni", "Ni", "Ni", "Ni", "Ni", "Ni", "Ni", "Ni", "Ni", "Ni", "Ni", "Ni", "Ni", "Ni", "Ni", "Ni", "Ni", "Ni", "Ni", "Ni", "Ni", "Ni", "Ni", "Ni", "Ni", "Ni", "Ni", "Ni", "Ni", "Ni", "Ni", "Ni", "Ni", "Ni", "Ni", "Ni", "Ni", "Ni", "Ni", "Ni", "Ni", "Ni", "Ni", "Ni", "Ni"], "positions_angstrom": [[-7.342, -5.202, 5.5], [-7.342, -1.609, 5.5], [-7.342, -8.796, 5.5], [-1.021, -1.609, 5.5], [-10.836, -7.143, 5.751], [-4.515, -7.143, 5.751], [-4.515, 0.044, 5.751], [-4.515, -3.549, 5.751], [-5.489, -8.908, 6.36], [-5.489, -5.314, 6.36], [-5.489, 1.873, 6.36], [-5.489, -1.721, 6.36], [-8.568, -7.261, 6.455], [-8.568, -3.668, 6.455], [-2.247, -0.074, 6.455], [-2.247, -3.668, 6.455], [-9.403, -5.397, 7.049], [-9.403, -1.803, 7.049], [-9.403, -8.99, 7.049], [-3.082, -1.803, 7.049], [-6.687, -7.078, 7.276], [-6.687, -3.484, 7.276], [-0.366, 0.109, 7.276], [-6.687, 0.109, 7.276], [-5.256, -8.886, 8.438], [-5.256, -5.293, 8.438], [-5.256, 1.894, 8.438], [-5.256, -1.7, 8.438], [-8.82, -7.187, 8.737], [-8.82, -3.594, 8.737], [-2.499, 0.0, 8.737], [-2.499, -3.594, 8.737], [-9.674, -5.39, 9.327], [-3.353, -5.39, 9.327], [-3.353, 1.797, 9.327], [-3.353, -1.797, 9.327], [-6.514, -7.187, 9.327], [-6.514, -3.594, 9.327], [-0.192, 0.0, 9.327], [-6.514, 0.0, 9.327], [-7.422, -5.374, 9.834], [-7.371, -1.803, 9.943], [-7.378, -8.935, 9.97], [-7.383, 1.787, 9.915], [-10.948, -7.095, 10.219], [-4.62, -7.143, 10.206], [-4.629, 0.045, 10.155], [-4.608, -3.524, 10.233], [-9.525, -5.317, 11.498], [-3.147, -5.4, 11.421], [-9.555, -9.025, 11.361], [-3.157, -1.637, 11.407], [-6.706, -7.044, 11.739], [-6.773, -3.647, 11.767], [-0.546, 0.001, 11.618], [-6.715, -0.02, 11.645], [-7.684, -5.376, 12.514], [-7.572, -1.79, 12.316], [-7.645, -8.933, 12.25], [-1.244, -1.84, 12.27], [-10.813, -7.142, 12.283], [-4.475, -7.168, 12.273], [-4.407, 0.028, 12.209], [-4.401, -3.563, 12.279], [-5.5, -8.99, 12.864], [-5.088, -5.331, 13.104], [-5.386, 1.826, 12.812], [-5.309, -1.772, 12.848], [-8.91, -7.304, 13.072], [-8.955, -3.579, 13.35], [-2.601, 0.223, 13.312], [-2.495, -3.464, 13.08], [-12.092, -8.946, 14.74], [-10.775, -6.829, 15.094], [-9.581, -4.654, 14.902], [-8.281, -2.463, 14.855], [-13.366, -11.132, 14.976], [-9.974, -10.14, 14.924], [-8.611, -7.916, 14.866], [-7.442, -5.805, 15.081], [-6.235, -3.68, 15.027], [-11.307, -12.338, 14.783], [-14.179, -7.741, 14.8], [-12.741, -5.559, 14.736], [-11.714, -3.42, 15.058], [-10.493, -1.303, 14.887], [-15.456, -9.936, 14.853], [-13.763, -9.395, 16.574], [-12.523, -7.292, 16.582], [-11.224, -5.1, 16.644], [-9.982, -2.944, 16.635], [-8.749, -0.825, 16.6], [-11.655, -10.628, 16.585], [-10.386, -8.517, 16.625], [-9.13, -6.306, 16.669], [-7.89, -4.131, 16.66], [-6.623, -1.99, 16.622], [-9.567, -11.854, 16.585], [-8.241, -9.644, 16.574], [-7.032, -7.56, 16.654], [-5.759, -5.326, 16.677], [-4.494, -3.179, 16.611], [-12.084, -8.948, 18.364], [-10.82, -6.792, 18.364], [-9.556, -4.636, 18.364], [-8.291, -2.48, 18.364], [-13.348, -11.104, 18.364], [-9.977, -10.146, 18.364], [-8.713, -7.99, 18.364], [-7.449, -5.834, 18.364], [-6.184, -3.678, 18.364], [-11.241, -12.302, 18.364], [-14.191, -7.75, 18.364], [-12.927, -5.594, 18.364], [-11.663, -3.438, 18.364], [-10.398, -1.282, 18.364], [-15.455, -9.907, 18.364], [-13.77, -9.428, 20.098], [-12.506, -7.271, 20.098], [-11.241, -5.115, 20.098], [-9.977, -2.959, 20.098], [-8.713, -0.803, 20.098], [-11.663, -10.625, 20.098], [-10.398, -8.469, 20.098], [-9.134, -6.313, 20.098], [-7.87, -4.157, 20.098], [-6.606, -2.001, 20.098], [-9.556, -11.823, 20.098], [-8.292, -9.667, 20.098], [-7.027, -7.511, 20.098], [-5.763, -5.355, 20.098], [-4.499, -3.199, 20.098]]}, "notes_on_the_results": {"warnings": ["The ceramic's top, from which the height is taken, is at its highest O, and 0.21 Å above the bare face's. Of the atoms in its outer 1 Å, 3 of 8 O have risen by 0.17 to 0.21 Å and 2 of 8 Zr have risen by 0.12 to 0.32 Å. The rest have kept their heights within 0.1 Å."]}, "run_times": ["search of a film's placings with PET-MAD (132 atoms): 120 s on 16 vCPUs (AMD EPYC).", "r²SCAN+rVV10 relaxation of a slab (132 atoms): 886 s on 60 vCPUs (AMD EPYC).", "r²SCAN+rVV10 relaxation of a slab, 4 runs (60 to 72 atoms): 56 to 1,165 s each on 16 vCPUs (AMD EPYC, Intel Xeon).", "r²SCAN+rVV10 levels of a slab (132 atoms): 209 s on 60 vCPUs (AMD EPYC)."]}